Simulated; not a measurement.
{"title": "In in place of Ga, by its depth in GaAs(111)A-2×2", "sort": "surface segregation", "process": "epitaxy on GaAs from the vapour, or its doping, pretreatment or contamination", "equation": "In (deep) + Ga (shallow) → In (shallow) + Ga (deep)", "surface": "GaAs(111)A-2×2: one Ga vacancy in each 2×2 unit. It is clean.", "series": [{"series": "surface segregation, as the face changes (dopant: In; its sublattice: cation sites; crystal: GaAs; cover: none)", "what_changes": "the face", "here": "(111)A-2×2"}, {"series": "surface segregation, as the dopant changes (its sublattice: cation sites; crystal: GaAs; face: (111)A-2×2; cover: none)", "what_changes": "the dopant", "here": "In"}], "method": {"slab": "The slab has 10 atomic layers, and was built at the bulk's r²SCAN+rVV10 lattice constants. Its lowest two layers are held, as is the underside's ending of H on three dangling bonds in four. The top's reconstruction and cover were chosen, and weren't tested against others. The dopant was relaxed from the lattice's sites. No other form, such as an interstitial, was searched for. For this record DFT relaxed all but the 33 held atoms of the slab's 126 (Ga₅₆InAs₆₀H₉), in a periodic cell of 13.83 by 13.83 Å at 60° (1.66 nm²) that is 27.5 Å high.", "dft": "Plane-wave PAW DFT in our DFT code, with a cutoff of 510 eV (around which the plane waves fade out), a 2×2 mesh of k-points shifted from Γ by 0.5 and 0.5 of a step, Gaussian smearing of 0.02 eV and a dipole correction. Structures were converged on r²SCAN+rVV10's own forces, to 0.03 eV/Å unless a doubt says otherwise, by our optimiser, in which a learned potential only chooses the next point. Each energy is then a single point with a search for lower electronic states, magnetic ones included. The values in HSE06-D3(BJ), rev-vdW-DF2, RPBE and ωB97M-V are such single points on r²SCAN+rVV10's structures, and not those methods' own minima or saddles. RPBE has no dispersion term, so can put a state that dispersion binds, as it does a large adsorbed molecule, far too high.", "search": "Each slab was relaxed by DFT from the built lattice, with no search for rebuilt forms, so a lower form may exist."}, "known_errors": ["This sort of step missed our check against measurements. Against 6 measured segregation enthalpies on Si(001) and Ge(001), r²SCAN+rVV10 was off by 0.29 eV on average (53% of their mean size), and too low in 4. On the same structures the error was 0.30 eV (53%) in HSE06-D3(BJ), 0.26 eV (47%) in rev-vdW-DF2, 0.28 eV (51%) in RPBE. Of 9 differences over 0.3 eV between those cases, r²SCAN+rVV10 had the right sign in 8, and was off by 0.39 eV (72%) on average. The references are all one laboratory's, from growth that may not have reached equilibrium, and no compound was checked.", "On our structures, mostly of non-metals, VASP's single points repeated 133 of r²SCAN+rVV10's barriers to 0.008 eV on average (1% of their mean size), and 159 reaction energies to 0.012 eV (1%). A finer k-mesh moved such values by under 0.01 eV on average (under 1%), and by 0.17 eV at most.", "Segregation energies can depend more on the k-mesh than that average, where the dopant gives a carrier. A dopant can also give its carrier to the surface's own states, and its energy then needn't have levelled off by the deep reference's layer.", "Energies are electronic ones, extrapolated to no smearing, with no zero-point, thermal or entropy terms and no spin–orbit coupling. They hold for this slab and coverage, and the slab's size wasn't varied for this case."], "values": [{"quantity": "segregation energy to the top atomic layer", "definition": "The neutral slab's energy with the In atom there, less that with it in the fifth atomic layer, so it's negative where the shallower site is favoured. There is one In atom to 166 Å² of the face, so neither state is the dilute bulk's. Where a layer has several such sites, the lowest counts.", "eV": {"r²SCAN+rVV10": -0.14, "HSE06-D3(BJ)": -0.14, "rev-vdW-DF2": -0.13, "RPBE": -0.1, "ωB97M-V": -0.08}, "agreement": "The slab's 4 methods with dispersion agree on the sign, and span 0.06 eV, or 43% of r²SCAN+rVV10's value. RPBE, without dispersion, has the same sign as r²SCAN+rVV10."}, {"quantity": "segregation energy to the third atomic layer", "definition": "As for the value before, at this site.", "eV": {"r²SCAN+rVV10": -0.11, "HSE06-D3(BJ)": -0.09, "rev-vdW-DF2": -0.09, "RPBE": -0.08, "ωB97M-V": -0.1}, "agreement": "The slab's 4 methods with dispersion agree on the sign, and span 0.02 eV, or 18% of r²SCAN+rVV10's value. RPBE, without dispersion, has the same sign as r²SCAN+rVV10."}], "states": {"about": "All of these are r²SCAN+rVV10's, unless a key names another method. An atom's number is its place in the cell, and a bonded neighbour is any atom within about 1.3 times the sum of the covalent radii, which at a saddle can be a mere contact. A slab's gap and edges are those of the whole thin slab at its k-points, surface states and underside included, so they aren't the material's own. Those points omit Γ, so they can overstate even the slab's gap, and serve only to compare states. The dipole is the whole cell's, and is positive where its positive end is on top.", "each": [{"state": "In in the top atomic layer", "formula": "Ga₅₆InAs₆₀H₉", "forms_relaxed_by_dft": 1, "bonded_neighbours_Å": {"In4": "As13 2.56, As17 2.56, As14 2.64"}, "bader_charges_e": {"In4": 0.71}, "gap_eV": {"r²SCAN+rVV10": 1.35, "HSE06-D3(BJ)": 1.7}, "band_edges_from_the_vacuum_eV": {"r²SCAN+rVV10": {"highest_filled": -4.5, "lowest_empty": -3.15}, "HSE06-D3(BJ)": {"highest_filled": -4.61, "lowest_empty": -2.91}}, "dipole_e_Å": 0.08, "positions_Å": "In4 9.42 3.99 20.80; As13 10.30 1.60 20.66; As14 6.79 4.00 20.62; As17 10.30 6.39 20.66"}, {"state": "In in the third atomic layer", "formula": "Ga₅₆InAs₆₀H₉", "forms_relaxed_by_dft": 2, "bonded_neighbours_Å": {"In25": "As35 2.60, As37 2.60, As39 2.62, As13 2.68"}, "bader_charges_e": {"In25": 0.78}, "gap_eV": {"r²SCAN+rVV10": 1.37, "HSE06-D3(BJ)": 1.73}, "band_edges_from_the_vacuum_eV": {"r²SCAN+rVV10": {"highest_filled": -4.56, "lowest_empty": -3.19}, "HSE06-D3(BJ)": {"highest_filled": -4.68, "lowest_empty": -2.95}}, "dipole_e_Å": 0.04, "positions_Å": "As13 10.24 1.77 20.96; In25 10.36 1.97 18.28; As35 11.59 -0.10 17.29; As37 7.95 2.00 17.29; As39 11.58 4.08 17.31"}, {"state": "In in the fifth atomic layer", "formula": "Ga₅₆InAs₆₀H₉", "forms_relaxed_by_dft": 2, "bonded_neighbours_Å": {"In51": "As61 2.59, As39 2.59, As65 2.59, As63 2.59"}, "bader_charges_e": {"In51": 0.82}, "gap_eV": {"r²SCAN+rVV10": 1.34, "HSE06-D3(BJ)": 1.69}, "band_edges_from_the_vacuum_eV": {"r²SCAN+rVV10": {"highest_filled": -4.57, "lowest_empty": -3.23}, "HSE06-D3(BJ)": {"highest_filled": -4.68, "lowest_empty": -2.98}}, "dipole_e_Å": 0.03, "positions_Å": "As39 11.53 3.99 17.49; In51 11.53 3.99 14.90; As61 12.74 1.89 13.99; As63 9.10 3.99 13.99; As65 12.74 6.10 13.99"}]}, "run_times": ["r²SCAN+rVV10 relaxation in our DFT code, with the learned potential PET-MAD choosing the steps, 5 runs (126 atoms): 281 to 1,186 s each on 16 vCPUs (AMD EPYC, Intel Xeon).", "r²SCAN+rVV10 single point in our DFT code, with a search for lower electronic states, 5 runs (126 atoms): 453 to 975 s each on 16 vCPUs (AMD EPYC, Intel Xeon, Intel Xeon Platinum 8375C).", "rev-vdW-DF2 single point in our DFT code, with a search for lower electronic states, 3 runs (126 atoms): 244 to 400 s each on 16 vCPUs (AMD EPYC, Intel Xeon).", "RPBE single point in our DFT code, with a search for lower electronic states, 3 runs (126 atoms): 251 to 412 s each on 16 vCPUs (AMD EPYC, Intel Xeon).", "HSE06-D3(BJ) single point in our DFT code, with a search for lower electronic states, 3 runs (126 atoms): 41 to 47 s each on one H100.", "ωB97M-V single point in our DFT code, with a search for lower electronic states, 3 runs (126 atoms): 122 to 135 s each on one H100."]}